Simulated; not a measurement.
{"formula": "Ti", "space_group": "P6_3/mmc", "property": "sound speeds, the Debye temperature, and rough estimates of the thermal conductivity", "method": {"name": "Christoffel's equation for sound, starting from the crystal as relaxed in r²SCAN+D4", "program": "dft", "run_in": "r²SCAN+D4", "by_quantity": ["Debye temperature, longitudinal speed of sound, transverse speed of sound: r²SCAN+D4, from the elastic constants"], "in_general": "The elastic constants, from strained cells in the ground state's own method, give the speeds and the Debye temperature. Cahill's model gives the conductivity of a glass, and Slack's formula a rough one for the crystal, with no scattering calculated and the anharmonicity guessed from Poisson's ratio. In our test on 51 measured crystals, with r²SCAN's elastic constants, Slack's was typically off by a factor of 2.6, either way. The ground state's own program gives the stresses. Our own scripts fit the elastic constants to them, and apply the published formulas."}, "structure": {"cell": {"a": 2.931, "c": 4.63}, "sites": [["Ti", "2c", "1/3", "2/3", 0.25]], "relaxed_in": "r²SCAN+D4", "starting_structure": "a measured one from the Crystallography Open Database"}, "values": {"longitudinal_sound_speed_of_a_polycrystal_in_km/s": 6.42, "shear_sound_speed_of_a_polycrystal_in_km/s": 3.41, "Debye_mean_of_the_sound_speeds_in_km/s": 3.81, "highest_sound_speed_in_any_direction_in_km/s": 6.57, "lowest_sound_speed_in_any_direction_in_km/s": 3.35, "acoustic_impedance_of_a_polycrystal_in_MRayl": 29.6, "Debye_temperature_from_the_elastic_constants_in_K": 440, "least_lattice_thermal_conductivity_at_300_K_by_Cahill's_model_in_W/(m_K)": 0.95, "lattice_thermal_conductivity_at_300_K_by_Slack's_formula_in_W/(m_K)": null}, "notes_on_the_results": {"notes": ["Sound, from the elastic constants by the DFT code's r²SCAN+D4: in a polycrystal 6.42 km/s lengthwise and 3.41 in shear, from a bulk modulus of 118 GPa, a shear modulus of 53.8 GPa and a density of 4.62 g/cm³. Its acoustic impedance is 29.6 MRayl.", "The three waves' speeds in km/s are 6.44, 3.36 and 3.35 along a; 6.57, 3.36 and 3.36 along c. Over all directions they range from 3.35 to 6.57.", "Debye temperature: 440 K, from a mean speed of 3.81 km/s, which is over the single crystal's directions and weights the slowest waves most.", "Cahill's model gives 0.95 W/(m K) at 300 K for the conductivity that its lattice would have as a glass, which is roughly the least that it could have.", "In r²SCAN+D4 it is a metal, whose electrons carry and scatter heat, so Slack's estimate is left out.", "A scan of these strained cells with the program dftd4 found no sharp step in D4."]}, "run_times": {"this_calculation": ["r²SCAN+D4 relaxation in a fixed cell for the elastic constants, 5 runs (2 atoms, 14,112 k-points): from 3 s (1 step) to 40 s (4 steps) on 16 vCPUs (AMD EPYC), summing to 77 s.", "dftd4, D4 dispersion coefficients under strain (2 atoms): 2 s on 4 vCPUs (AMD EPYC).", "Together these used 21 vCPU-minutes."]}}